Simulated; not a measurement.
{"step": "Al(CH3)3Cl* + Ta(CH3)3Cl* → Ta(CH3)4Cl* + Al(CH3)2Cl*", "face": "Al₃Ta(110)", "about": "Part of a network of reactions for the thermal atomic layer deposition of Al3Ta on itself. The slab was cut from the crystal at rev-vdW-DF2's lattice (a = 3.846, c = 8.550 Å), and is 8.1 Å thick, with its lowest 57% of atoms held and Al outermost. In rev-vdW-DF2 it had the lowest surface energy of 23 endings of 9 low-index faces that aren't polar, each in its smallest cell, at chemical potentials midway between those of the film's equilibria with its two neighbouring solids. In rev-vdW-DF2's tests of this slab with Cl, CO and an adatom, a finer k-mesh than the energies' moved an energy of adsorption by up to 0.01 eV (0.7%), a wider cell (where the site was the same) by 0.01 eV (0.6%), and more held layers by 0.04 eV (2.3%), where the percentages are of those energies' mean size.", "method": "Plane-wave PAW DFT in our DFT code. rev-vdW-DF2 made the structures and vibrations, from starts that learned potentials proposed, and r²SCAN+rVV10, optB88-vdW and RPBE are single points on those structures. optB88-vdW is close kin to rev-vdW-DF2, so their agreement shows little, and RPBE has no dispersion, so it binds large fragments too weakly. A star marks what is adsorbed. Each fragment is alone in its cell on a clean face, where a film that grows is crowded and rough. Energies are electronic, with no zero-point energy unless they say so. The slab is Al88Ta24, with its lowest 64 atoms held, in a cell of 1.86 nm² by 27.5 Å, with a dipole correction. Its k-mesh is 2×2 shifted for structures and 3×3 shifted for energies, which are extrapolated from a Gaussian smearing of 0.2 eV. Each energy had a search for lower electronic states. rev-vdW-DF2's also tested for a magnet, and the other methods have spin only where it found one. Wavenumbers are with the slab held still, so by the reduced mass the stretch of a bond to one of its atoms is too low, by up to about half where that atom is much the lighter. Reactants and products are each at their lowest found, and apart, from runs that aren't among those timed here. For a metal complex that any cycle doses, a whole silane, H2, O2, O3 and N2O, that is only among the forms in which it lands from the gas. Atoms count as bonded within 1.22 times the sum of their covalent radii plus 0.1 Å, and hollows of different stacking aren't told apart.", "search": "The learned potential PET-MAD began 36 scans and 80 guesses with the bonds half made, and refined the lowest. Another learned potential climbed from 32 copies of the lowest tops. DFT tried 4 of the lowest paths, and a lower one may exist. Moves between sites and conformers are taken to be faster than the step. One calculator jumped between all these structures, which is the likely cause of any warning on its trajectory's energy.", "known_errors": ["Against 15 barriers of small molecules on Ru, Rh, Ir and NiAl, derived from measurements (three are those of functionals that match molecular beams, one of them RPBE), the mean absolute error was 0.41 eV (46% of the mean size) in rev-vdW-DF2, 0.50 (55%) in r²SCAN+rVV10, 0.35 (39%) in optB88-vdW and 0.16 (18%) in RPBE. On average rev-vdW-DF2 put the 7 from the gas 0.56 eV (77%) too low, the 5 splittings on the surface 0.29 eV (31%) too low and the 3 recombinations 0.28 eV (22%) too high. In rev-vdW-DF2, 29 differences between them of over 0.2 eV (0.87 on average) were 58% off, and 86% had the right sign. So rev-vdW-DF2 missed our pass mark (0.2 eV and 25%, with differences under 50% off and 85% right in sign). RPBE met it. Trends between faces are barely tested. No measured case had a halogen, a precursor or a large ligand, or was on Mo or a silicide.", "In all 26 whole reactions that were checked against tabulated enthalpies (of metal halides, carbonyls and RuO₄), all four methods put the way from the gaseous precursor to the film too far uphill, by a mean 1.6 to 1.9 eV a molecule (47% to 57% of the mean size). Their spread doesn't show this error, and how it's shared among the steps is unknown.", "A random 162 steps were searched again on PET-MAD alone, about three times as hard and from another seed. In rev-vdW-DF2 its top was over 0.1 eV lower (about 14% of a typical barrier) in 24, and that much higher in 11. Only 10 of the lower ones were converged saddles that lead to the products, and those were at most 0.5 eV lower.", "As a test of the program alone, VASP made r²SCAN+rVV10 single points on the same structures for 1099 steps of smaller fragments without spin. Its barriers differed from our DFT code's by a mean 0.004 eV (0.6% of their mean size), and by at most 0.03."], "outcome": "On the lowest proposed path DFT couldn't converge this step's saddle, so the barrier is only an estimate, which may be too high or too low. The top is no stationary point: DFT relaxed it with its reacting coordinates held where PET-MAD's path was highest, and with springs on any other bond within the adsorbate that was about to part. ", "reaction_energy_eV": {"rev-vdW-DF2": 0.19, "r²SCAN+rVV10": 0.04, "optB88-vdW": 0.34, "RPBE": 0.72, "range": "0.68 eV, 211% of their mean size (0.30 eV without RPBE)", "signs": "agree"}, "in_rev-vdW-DF2": {"apart": {"Al(CH3)3Cl*": "Cl to 1 Al", "Ta(CH3)3Cl*": "Ta to 4 Al and 1 Ta; C to 1 Al (×3); Cl to 1 Al", "Al(CH3)2Cl*": "Al to 3 Al and 1 Ta; C to 1 Al; Cl to 1 Al", "Ta(CH3)4Cl*": "Ta to 4 Al and 1 Ta; C to 1 Al (×3); Cl to 1 Al"}, "at_the_top": {"bonds_to_the_slab_Å": {"Al1–Al(s)": [2.94, 3.1], "C2–Al(s)": [2.1], "Cl14–Al(s)": [2.55], "Ta15–Al(s)": [2.8, 2.83, 2.86, 2.89, 3.05], "C20–Al(s)": [2.22], "H21–Al(s)": [2.0], "C24–Al(s)": [2.23], "H26–Al(s)": [2.01], "Cl28–Al(s)": [2.33]}, "own_bonds_Å": {"Al1–C6": 1.98, "Al1–C10": 1.98, "Al1–Cl14": 2.28, "C2–Ta15": 2.69, "Ta15–C16": 2.26, "Ta15–C20": 2.38, "Ta15–C24": 2.36, "Ta15–Cl28": 2.63}, "bader_charge_e": -2.31, "bader_charges_e": {"Al1": 1.98, "C2": -0.72, "C6": -0.71, "C10": -0.72, "Cl14": -0.87, "Ta15": 1.24, "C16": -0.35, "C20": -0.64, "C24": -0.63, "Cl28": -0.78}, "work_function_eV": {"clean": 4.01, "with_it": 4.27}, "largest_move_of_a_slab_atom_Å": 0.21}}, "notes": ["Whatever has over nine atoms other than H is in a wider cell than the rest. Each energy is taken against its own cell's clean slab."], "run_times": ["a search for a fragment's poses with the learned potential PET-MAD (126 atoms): 869 s on 16 vCPUs (AMD EPYC).", "a search for a step's saddles with the learned potential PET-MAD (140 atoms): 7,784 s on 16 vCPUs (AMD EPYC).", "rev-vdW-DF2 search for a saddle and its ends in our DFT code, with the learned potential PET-MAD choosing the steps (140 atoms): 7,503 s on 16 vCPUs (Intel Xeon).", "rev-vdW-DF2 relaxation of a slab in our DFT code (112 atoms): 74 s on 16 vCPUs (AMD EPYC).", "rev-vdW-DF2 single point on a slab in our DFT code, with a search for lower electronic states, 2 runs (112 atoms): 42 to 577 s each on 16 vCPUs (AMD EPYC).", "r²SCAN+rVV10 single point on a slab in our DFT code, with a search for lower electronic states, 2 runs (112 to 140 atoms): 257 to 385 s each on 16 vCPUs (AMD EPYC).", "optB88-vdW single point on a slab in our DFT code, with a search for lower electronic states, 2 runs (112 to 140 atoms): 103 to 118 s each on 16 vCPUs (AMD EPYC).", "RPBE single point on a slab in our DFT code, with a search for lower electronic states, 2 runs (112 to 140 atoms): 87 to 89 s each on 16 vCPUs (AMD EPYC, Intel Xeon).", "searches for saddles and their ends with a learned potential, and not DFT (140 atoms): 44 s on one shared H100.", "a run of our DFT code that needed more memory (140 atoms): 422 s on 16 vCPUs (AMD EPYC).", "rev-vdW-DF2 single point on a slab in our DFT code, with a search for lower electronic states (140 atoms): 1,028 s on 32 vCPUs (Intel Xeon).", "rev-vdW-DF2 force constants of an adsorbate by finite differences in our DFT code, 5 runs (140 atoms): 1,003 to 3,315 s each on 16 vCPUs (AMD EPYC, Intel Xeon)."]}